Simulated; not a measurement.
{"formula": "Li2CeBr6", "space_group": "P-31c", "property": "band gap", "method": {"name": "HSE06, without phonons or spin–orbit coupling, but for the values that name the coupling", "program": "dft", "known_error": "In our three tests on gaps that end in an empty f level, HSE06 without spin–orbit coupling lay 0 to 1.1 eV above the measured optical gap."}, "notes": ["The change that spin–orbit coupling makes to the gap is from HSE06 made self-consistent with it.", "Coordinates of k are in the reciprocal axes of the conventional cell.", "The remaining notes are on the crystal's structure and ground state.", "r²SCAN leaves the 4f electron of trivalent Ce at the Fermi level, which can make an insulator a metal. A partly filled 4f shell has several states in r²SCAN, and a calculation can end in one that is up to 0.1 eV per atom above the lowest."], "caution": "The crystal's structure or ground state is in some doubt; see the notes after the results.", "values": {"band_gap_eV": 2.64, "gap_type": "direct", "valence_top_at": "Γ", "conduction_bottom_at": "Γ", "least_direct_gap_eV": 2.64, "band_gap_with_spin_orbit_eV": 2.41, "least_direct_gap_with_spin_orbit_eV": 2.41}, "structure": {"cell": {"a": 6.841, "c": 12.547}, "sites": [["Li", "2a", 0, 0, 0.25], ["Li", "2c", "1/3", "2/3", 0.25], ["Ce", "2d", "2/3", "1/3", 0.25], ["Br", "12i", 0.005, 0.3332, 0.1267]], "relaxed_in": "r²SCAN+rVV10", "starting_structure": "a guess, made by putting other elements into another crystal's structure, and relaxing or resizing it with learned potentials"}, "ground_state": {"method": "r²SCAN+rVV10", "program": "dft", "energy_above_hull_meV_per_atom": 0, "band_gap_eV": 1.48, "magnetic_order": "none"}, "notes_on_the_results": {"notes": ["The valence bands are as high at a point near k = (0.11, 0, 0), to within 0.01 eV.", "The remaining notes are on the crystal's structure and ground state.", "Its Ce comes out tetravalent, with no moment, which is doubtful in a compound without N, O, F or Cl: in our tests Ce was trivalent in all 30 such compounds that had a gap and a measured structure, though most of their formulas ask for that. So the real crystal, if it exists, may have moments on Ce, and then a narrower gap or none, whatever the method's usual error."]}, "run_times": {"this_property": ["HSE06 single point with band energies, 2 runs (18 atoms, bands at 4 k-points): 51 s (12 k-points) and 3.6 min (48 k-points) on 16 vCPUs.", "r²SCAN+SOC single point with band energies (18 atoms, 18 k-points, with a search for the band edges over many further k-points): 25 s on 16 vCPUs (Intel Xeon).", "HSE06+SOC single point with band energies (18 atoms, 12 k-points, bands at 1 k-point): 5.1 min on 32 vCPUs (Intel Xeon).", "r²SCAN single point, 2 runs (18 atoms): 16 s (32 k-points) and 16 s (75 k-points) on 4 vCPUs (Intel Xeon).", "r²SCAN single point with band energies, 2 runs (18 atoms, 32 k-points): 15 s (bands at 24 k-points) and 18 s (bands at 22 k-points) on 16 vCPUs (Intel Xeon).", "Together these used 4.2 vCPU-hours."]}}